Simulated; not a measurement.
{"formula": "Na2HfCl6", "space_group": "R-3", "property": "electric field gradients and quadrupole couplings", "method": {"name": "r²SCAN+rVV10", "program": "dft", "known_error": "In our tests on 74 crystals, 83 quadrupole couplings of various elements lay typically 10% from the measured ones, and within 25% four times in five, though small ones can be far off."}, "notes": ["The gradients are for atoms at rest. Vzz is the tensor's principal value of largest size. A coupling is the size of eQVzz/h, for the isotope's tabulated quadrupole moment Q (Stone, IAEA, INDC(NDS)-0833, 2021).", "Spin–orbit coupling is left out, which can move the gradients at and beside Hf. In our tests it moved some heavy elements' by next to nothing, and Bi's in Bi₂Se₃ by over half.", "The remaining notes are on the crystal's structure and ground state.", "The gap of a halide in r²SCAN+rVV10 is typically 25 to 35% too narrow, by our tests."], "structure": {"cell": {"a": 6.774, "c": 17.203}, "sites": [["Na", "6c", 0, 0, 0.3241], ["Hf", "3a", 0, 0, 0], ["Cl", "18f", -0.0168, 0.2889, 0.9182]], "relaxed_in": "r²SCAN+rVV10", "starting_structure": "a calculated one, made by putting other elements into a structure from the Materials Project or the Crystallography Open Database and relaxing it with the learned potential PET-OMat"}, "values": {"sites": {"Na": {"Vzz_1e21_V_per_m2": 0.23, "asymmetry": 0.0, "isotope": "23Na", "quadrupole_coupling_size_MHz": 0.567, "highest_NQR_line_MHz": 0.284}, "Hf": {"Vzz_1e21_V_per_m2": 1.92, "asymmetry": 0.0, "isotope": "177Hf", "quadrupole_coupling_size_MHz": 156, "highest_NQR_line_MHz": 33.5}, "Cl": {"Vzz_1e21_V_per_m2": 5.55, "asymmetry": 0.06, "Vzz_axis": "towards a neighbouring Hf", "isotope": "35Cl", "quadrupole_coupling_size_MHz": 11.0, "highest_NQR_line_MHz": 5.49}}}, "ground_state": {"method": "r²SCAN+rVV10", "program": "dft", "energy_above_hull_meV_per_atom": 8, "magnetic_order": "none"}, "notes_on_the_results": {"notes": ["Among the atoms of Cl, Vzz lies along 3 different directions.", "By Löwdin's projections, Cl's p orbital along the axis of Vzz holds 1.76 electrons, and the two across it 1.87 each on average. These counts move charge from anions to cations, so they compare only between sites with like neighbours, and to about 0.03 electron. In our tests an imbalance of under 0.2 electron followed the gradient poorly.", "The remaining notes are on the crystal's structure and ground state.", "The crystal lies 8 meV per atom above another structure of this formula, one from OQMD in space group P2_1/c."]}, "run_times": {"this_property": ["r²SCAN+rVV10 single point with electric field gradients (9 atoms, 6×6×6 k-mesh): 15 s on 4 vCPUs (AMD EPYC).", "r²SCAN+rVV10 single point (9 atoms, 6×6×6 k-mesh): 18 s on 4 vCPUs (AMD EPYC).", "Together these used 2.2 vCPU-minutes."]}}